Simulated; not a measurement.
{"formula": "WPdAu", "space_group": "P4/nmm", "property": "orbital make-up of the electronic states", "method": {"name": "r²SCAN, with Löwdin's projections of the states", "program": "our DFT code", "known_error": "In our tests on 61 crystals, our DFT code and VASP agreed within 0.05 eV on a centre and 1 point on a share nine times in ten, but another choice of orbitals often changes a share by 10 to 60% of itself, and typically moves a centre by 0.1 eV, or by 0.3 for an early metal's d and 0.7 for a metal's p."}, "notes": ["Our DFT code projects the states on free atoms' orbitals, made orthogonal by Löwdin's method, and our own script averages over energy, so counts and shares are approximate.", "A shell's centre is the mean energy of the middle 80% of its filled states, over all its element's atoms, and its marks are the means around their 10% and 90% points. Its count includes its share of the bonds, so a formally empty shell has one too.", "Energies are from the Fermi level, and states are counted down to −12 eV, or −17 for W 5d. A shell may have gaps between its marks, so its centre is a mean and needn't be a level. Weight in a distant band can pull a mark far out, and the centre too.", "Densities of states are of both spins, and are converged to about 5%, except beside narrow peaks and in dips. Those at the Fermi level are averaged over about 0.1 eV, so beside a steep edge they take in its tail.", "The rest of the states lies in shells that aren't named, such as most elements' outer s, or in no orbital, as between the atoms. Most metals' empty p shells aren't projected on, so their neighbours' counts and shares take in part of that weight.", "These states are calculated without spin–orbit coupling, which would split Au 5d and W 5d."], "values": {"filled_shells": {"W 5d": {"electrons_per_atom": 4.9, "centre_eV": -3.12, "lower_mark_eV": -5.6, "upper_mark_eV": -0.9}, "Pd 4d": {"electrons_per_atom": 9.2, "centre_eV": -3.58, "lower_mark_eV": -5.7, "upper_mark_eV": -1.6}, "Au 5d": {"electrons_per_atom": 9.7, "centre_eV": -4.26, "lower_mark_eV": -6.3, "upper_mark_eV": -2.2}}, "states_at_the_fermi_level_per_eV_per_atom": 0.42, "mean_states_per_eV_per_atom_in_ranges_from_the_fermi_level": {"−1.5 to 0 eV": 0.54, "−0.3 to 0 eV": 0.36, "0 to 0.3 eV": 0.43, "0 to 1.5 eV": 0.6}, "shares_at_the_fermi_level_percent": {"W 5d": 50, "Pd 4d": 16, "Au 5d": 8, "the rest": 27}, "states_at_the_fermi_level_per_eV_per_atom_of_its_element": {"W 5d": 0.62, "Pd 4d": 0.2, "Au 5d": 0.1}}, "structure": {"origin_choice": 2, "cell": {"a": 2.763, "c": 12.585}, "sites": [["W", "2c", 0.25, 0.25, 0.0863], ["Pd", "2c", 0.25, 0.25, 0.763], ["Au", "2c", 0.25, 0.25, 0.4089]], "relaxed_in": "r²SCAN", "starting_structure": "a calculated one from the Alexandria database"}, "ground_state": {"method": "r²SCAN", "program": "our DFT code", "energy_above_hull_meV_per_atom": 60, "magnetic_order": "none"}, "notes_on_the_results": {"notes": ["Within 1.5 eV of the Fermi level the density of states, per eV and atom and averaged over about 0.1 eV, is highest (0.95) at the lower end of that range. Within 1.5 eV of the Fermi level it is lowest (0.35) at −0.15 eV."]}, "run_times": {"this_property": ["Our DFT code, r²SCAN single point with density of states (6 atoms, 507 k-points, 3,456-point k-mesh for the density of states): 45 s on 4 vCPUs (AMD EPYC)."]}}